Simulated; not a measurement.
{"formula": "Ba(BF4)2", "space_group": "C2/m", "property": "point defect", "of": {"defect": "Be on B's site"}, "method": {"name": "r²SCAN supercell at one k-point, searched from several starting structures in PBEsol, corrected for its size, and set against HSE06's band edges", "program": "VASP 6.6.1, with our DFT code for the band edges and the permittivity, and pydefect 0.10.1 for the correction", "known_error": "Twenty-four acceptors' levels were 0.26 eV from measured ones on average, and mostly too deep; formation energies were 0.5 eV off for Schottky and Frenkel pairs, nearly all in halides, and a like calculation of neutral oxygen vacancies was 0.8 eV off."}, "notes": ["Charges from +1 to −1 were calculated, in a supercell of 55 atoms whose images lie 9.5 Å apart. There, at one mean-value k-point, away from Γ, VASP relaxed ten defect structures with PBEsol, and then, with r²SCAN, the best at each charge that the defect held. A relaxation stops, often at its first step in the second functional, once it is predicted to gain under 4 meV more in the first or 8 meV in the second, and that gain is counted. One that runs out of steps may have up to 50 meV left. The size correction (after Kumagai and Oba) uses a static permittivity of 5.1 to 7.6 by axis.", "Only the nearest neighbours are listed, so longer bonds may be left out.", "The remaining notes are on the crystal's structure and ground state.", "The gap of a halide in r²SCAN is typically 25 to 35% too narrow, by our tests."], "caution": "Some of these results are doubtful; see the notes after them.", "structure": {"cell": {"a": 12.531, "b": 5.024, "c": 4.746, "beta": 111.95}, "sites": [["Ba", "2a", 0, 0, 0], ["B", "4i", 0.3481, 0, 0.2873], ["F", "4i", 0.2293, 0, 0.1421], ["F", "4i", 0.4004, 0, 0.0686], ["F", "8j", 0.1153, 0.2711, 0.5345]], "relaxed_in": "r²SCAN", "starting_structure": "a measured one from the Crystallography Open Database"}, "values": {"stable_charges": null, "transition_levels": null, "formation_energy_with_fermi_level_at_valence_band_top_eV": null, "formation_energy_with_fermi_level_in_mid_gap_eV": null}, "ground_state": {"method": "r²SCAN", "program": "our DFT code", "energy_above_hull_meV_per_atom": 0, "magnetic_order": "none"}, "notes_on_the_results": {"notes": ["The band edges are HSE06's, by our DFT code, 10.6 eV apart. Aligned by the mean electrostatic potential, HSE06's valence-band top lies 1.16 eV below r²SCAN's, and its conduction-band bottom 0.30 eV above r²SCAN's, whose gap is 9.16 eV with the supercell's settings. Unless it is said below, a deep level stays put while those edges move, so its depth changes by that edge's shift.", "The defect's levels aren't settled, since at a charge of +1 the whole cell rearranged. Started from the same rearrangement, the perfect supercell gains nothing that matters in PBEsol, so the rearrangement is the defect's own, and reaches too far for this cell.", "The study goes on without counting those runs of the defect, so none of the numbers below is settled. As the Fermi level rises through the gap, the defect's charge goes from 0 to −1. (0/−1) lies 3.63 eV above the valence-band top and 7.00 eV below the conduction-band bottom: its hole traps itself on a pair of F that were 2.56 Å apart. That comes from the closed shell's own orbital, counted from the band edge, which avoids the self-interaction that spreads such a carrier. This level moves with that edge, so HSE06's shift is no part of its depth. A missing state could only deepen the acceptor level.", "At a charge of −1, it has 4 F at 1.51 to 1.58 Å, where B had 4 F at 1.39 to 1.42 Å. At a charge of 0 the defect has the trapped hole. It is shared by two F, which close from 2.56 to 1.97 Å and hold 52% and 46% of its orbital.", "Formation energy, not settled: −1.21 eV with the Fermi level in mid-gap (0.48 eV at the valence-band top and −6.52 eV at the conduction-band bottom), under the conditions of growth that favour the defect most, with chemical potentials, counted from the elements at 0 K, of −8.33 eV for Be and −9.42 eV for B, in equilibrium with F₂ gas at 1000 K and 1 bar, solid BeF₂ from the Materials Project and solid BaBeF₄ from the Materials Project. Where the energy is below zero, the defect would form until it had moved the Fermi level.", "At a charge of 0 the defect can capture an electron from the conduction-band bottom, which frees 7.00 eV. Its luminescence isn't settled, since its levels aren't, so these numbers are only for information. The atoms then move, by 7.7 amu^½ Å in mass-weighted distance, and give 2.99 eV to phonons, so the emission peaks at 4.01 eV. Of that relaxation, 0.81 eV is the correction for the cell's size, mostly for the ions' polarisation beyond it. The motion and its forces are only those within the cell. By the forces that set off that motion, the phonons' mean energy is 64 meV, and so the Huang–Rhys factor is 46. That makes the band 1.03 eV wide at half its height in the cold, and 1.12 eV at 300 K. The two states' parabolas cross 1.3 eV up, which is the classical barrier to capture without light. Any error in HSE06's gap passes into these energies.", "At a charge of +1 at least one starting structure didn't settle, or rearranged the whole cell, and is left out.", "These further numbers aren't settled. A state at a charge of +1 isn't counted, since the whole cell rearranged. If it is counted, then by r²SCAN's own states, at +1, 0 and −1, without the trapped one, (+1/0) lies 0.73 eV above the valence-band top."]}, "run_times": {"this_property": ["Our DFT code, r²SCAN single point (11 atoms, 64 k-points): 7 s on 4 vCPUs (AMD EPYC).", "Our DFT code, HSE06 single point with band energies (11 atoms, 32 k-points, bands at 1 k-point): 20 s on 16 vCPUs (AMD EPYC).", "Our DFT code, r²SCAN single point with band energies (11 atoms, 147 k-points, bands at 4 k-points): 12 s on 4 vCPUs (AMD EPYC).", "Our DFT code, r²SCAN DFPT Γ-point phonons, permittivity and Born charges with their ground state (11 atoms, 64 k-points, further k-points of its own for the field's response): 14 s on 16 vCPUs (AMD EPYC).", "pydefect, finite-size charge corrections, 19 runs: 2 to 3 s each on 4 vCPUs, summing to 42 s.", "Its runs, timed or not, include those on the perfect crystal, and any on an element, but not those behind its hull of competing phases."]}}